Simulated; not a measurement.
{"formula": "Sr3CaMg8", "space_group": "R3m", "property": "plasma frequency and Fermi velocity", "method": {"name": "r²SCAN", "program": "The DFT code and BoltzTraP2 26.3.1", "known_error": "In our tests on 28 metals, its plasma frequencies missed the measured ones by 13% in the median and were mostly too high, most of all in the magnets Fe and FeSn, at 1.7 and 2.6 times the measured."}, "notes": ["BoltzTraP2 interpolated the bands from 3818 irreducible k-points. The sums over the Fermi surface are at 300 K, without spin–orbit coupling. The plasma frequency is Drude's, unscreened. All electrons are taken to have one mean free path λ, which isn't calculated. Correlations that make electrons heavier are left out."], "structure": {"cell": {"a": 6.383, "c": 31.292}, "sites": [["Sr", "3a", 0, 0, 0], ["Sr", "3a", 0, 0, 0.1256], ["Sr", "3a", 0, 0, 0.502], ["Ca", "3a", 0, 0, 0.6262], ["Mg", "3a", 0, 0, 0.3132], ["Mg", "3a", 0, 0, 0.8135], ["Mg", "9b", 0.1664, 0.8336, 0.8977], ["Mg", "9b", 0.1674, 0.8326, 0.3958]], "relaxed_in": "r²SCAN", "starting_structure": "a calculated one from the Alexandria database"}, "values": {"plasma_frequency_eV": 4.2, "rms_fermi_velocity_1e5_m_per_s": 5.07, "resistivity_times_mean_free_path_1e-16_ohm_m2": 16.0, "lowest_plasma_frequency_eV": 4.18, "highest_plasma_frequency_eV": 4.23, "resistivity_times_mean_free_path_along_best_axis_1e-16_ohm_m2": 15.9, "resistivity_times_mean_free_path_along_worst_axis_1e-16_ohm_m2": 16.1}, "ground_state": {"method": "r²SCAN", "program": "dft", "energy_above_hull_meV_per_atom": 7, "magnetic_order": "none"}, "notes_on_the_results": {"notes": ["The plasma frequency is 4.18 eV in the ab plane and 4.23 along c, with a root mean square of 4.20. On their own k-mesh, these sums have 0.80 states per eV and atom at the Fermi level.", "The resistivity times λ is 16.1 × 10⁻¹⁶ Ω m² in the ab plane and 15.9 along c, with a harmonic mean of 16.0."]}, "run_times": {"this_property": ["r²SCAN single point with band energies (12 atoms, 108 k-points, bands at 32 k-points): 32 s on 4 vCPUs (AMD EPYC).", "r²SCAN single point with band energies, 11 runs (12 atoms, 108 k-points): from 15 s (bands at 88 k-points) to 97 s (bands at 1,909 k-points) on 16 vCPUs (AMD EPYC), summing to 7.6 min.", "BoltzTraP2, band interpolation and Boltzmann transport, 5 runs (12 atoms, 9 bands): from 4 s (32 irreducible k-points) to 16 s (1,248 irreducible k-points) on 4 vCPUs (AMD EPYC), summing to 39 s.", "BoltzTraP2, band interpolation and Boltzmann transport (12 atoms, 9 bands, 3,818 irreducible k-points): 68 s on 32 vCPUs (Intel Xeon).", "Together these used 2.7 vCPU-hours."]}}